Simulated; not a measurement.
{"material": "amorphous SiO₂/largely crystalline HfO₂ with an oxide layer of 75% Pb and 25% Sr", "family": "dipole layers between amorphous silica and largely crystalline hafnia", "design": {"dopant": "Pb", "codopant": "Sr", "share": 25}, "added_cations_1e14_per_cm2": {"Pb": 5.44, "Sr": 1.81}, "method": "Learned potentials made this structure. NEP89 quenched the two films, and PET-MAD relaxed them, and then, with every mass set to 25 u, melted the middle of the stack at 5000 K, held it at 3200 K for 4.5 ps, cooled it to 1400 K in 9 ps and then to 100 K, and relaxed it. r²SCAN at 500 eV (PAW, Γ point, dipole correction) then relaxed it for up to 12 steps, towards 0.12 eV/Å. Atoms tagged 0 stayed where the potentials put them, and those tagged 2 moved as one body. The undoped stacks' and crystalline oxides' values were calculated beforehand in the DFT code, with the same PAW files. A threshold shift is the vacuum step of a blank, which is the same stack with a layer of HfO₂, less this stack's.", "check_against_measurements": "This method missed its check: for six elements, differences between mean shifts were 0.32 V off, where 0.25 was allowed and predicting no change gives 0.44. That supports a large change's direction, and not its size. The other quantities are unchecked. No measured shift was compared for Pb. Measured with Sr alone, in other stacks: the most negative of five caps of unknown dose (Kirsch et al., Applied Physics Letters, 2008), whose shifts were 0.25 to 0.6 V in size (Sivasubramani et al., VLSI Symposium 2007).", "limits": "There is no silicon channel, gate metal or fixed charge, and the layer was put at the interface by hand. The potentials have no explicit long-range electrostatics. PET-MAD's energies favour large dipoles more than r²SCAN's do, so it probably exaggerates differences between layers. The slab's free faces can set its gap. The melt's height is fixed by an assumed volume for each oxide, which the added thickness mostly repeats.", "note": "This is one small glass. Its step scatters from glass to glass by 0.6 to 1.2 V, depending on the layer, so only the mean of many is a prediction. A state's shares are as the DFT code divides it among the atoms, and another division would give other shares.", "zero_of_the_shifts": "The blank only adds HfO₂ to HfO₂, which should shift nothing, yet its vacuum step lies 0.26 ± 0.05 V from that of the stack with no layer, for an unknown cause. So the zero of these shifts is unsure by about that much, and those from the blank were mostly more negative than the measured ones.", "threshold_shift_of_all_cells_V": {"mean": -1.01, "standard_error": 0.082, "cells": 128, "mean_from_the_stack_with_no_layer": -0.745}, "r2SCAN": {"vacuum_step_hafnia_less_silica_eV": -1.374, "slab_gap_eV": 3.544, "highest_filled_state_shares": {"O": 0.77, "Si": 0.02, "Hf": 0.02, "Pb": 0.19, "Sr": 0.0}, "lowest_empty_state_shares": {"O": 0.37, "Si": 0.02, "Hf": 0.02, "Pb": 0.58, "Sr": 0.0}, "threshold_shift_V": 0.107, "largest_force_left_eV_per_angstrom": 0.076, "dopants": {"Pb": {"effective_coordination_number": 3.5, "oxygen_bond_angstrom": 2.367, "share_of_its_oxygens_on_Si": 0.61, "share_of_its_oxygens_on_Hf": 0.44}, "Sr": {"effective_coordination_number": 4.38, "oxygen_bond_angstrom": 2.515, "share_of_its_oxygens_on_Si": 0.4, "share_of_its_oxygens_on_Hf": 0.6}}, "Si_O_Si_bridges": 42, "oxygens_on_one_Si": 12, "O_O_bonds": 0}, "structure_from_the_learned_potentials": {"cell_angstrom": [10.5, 10.5, 30.0], "elements": "O O Si O O O O O O Si Si O Si Si Si O O O Si O O O Si O O O Si Si O O Si O O O Si O Si O O Si O O O O O Si O Si O Si Si O O Si Si Si O O O O O Si O O O O Si Si O O O O Hf O O Hf Hf O O Hf O O O Hf O O O O O O O O O Hf O O O Hf Hf O O Hf O Hf O O Hf O Hf O Hf O O O Hf O Hf Hf O O O O O Hf Hf O Hf Hf Hf Hf O O O O O O Hf O O O O Hf O O O Pb Pb Sr Pb O Sr O O O O Pb O O Pb Pb", "tags": "0111101110000010111110111110000101101110001000100110001101101110110101012112212111112221121122221122211112222121211112222211211211111122112222221111111111111111", "positions_angstrom": [[4.499, 5.243, 8.311], [0.242, 10.358, 13.984], [4.477, 4.148, 12.303], [1.148, 8.206, 15.474], [2.266, 7.839, 11.482], [5.368, 9.921, 8.14], [3.918, 4.813, 13.667], [8.77, 0.336, 10.242], [10.496, 6.621, 10.534], [0.792, 3.009, 8.961], [7.914, 2.068, 6.687], [8.447, 5.785, 8.82], [2.76, 0.124, 5.946], [0.438, 2.083, 6.176], [8.896, 6.489, 10.2], [2.792, 8.955, 5.533], [1.709, 3.958, 12.72], [8.312, 8.017, 10.202], [2.372, 4.339, 14.203], [8.298, 5.501, 11.395], [10.347, 9.081, 11.376], [0.823, 3.657, 5.792], [3.74, 8.37, 10.966], [5.931, 0.988, 10.129], [7.708, 9.487, 12.248], [7.709, 2.864, 10.91], [0.182, 1.357, 13.39], [3.788, 9.513, 8.334], [1.086, 4.467, 8.242], [6.609, 2.054, 5.682], [2.963, 7.455, 6.364], [4.624, 7.209, 10.205], [4.731, 3.863, 6.056], [6.271, 5.002, 9.99], [4.794, 5.638, 9.833], [4.02, 1.155, 5.528], [2.211, 2.715, 11.77], [4.532, 7.945, 14.877], [4.63, 8.97, 12.17], [8.201, 5.135, 7.363], [9.337, 1.757, 5.934], [6.716, 5.608, 6.794], [9.528, 1.679, 12.261], [8.079, 3.522, 7.391], [2.84, 0.066, 7.566], [6.01, 0.874, 8.556], [3.917, 4.926, 10.989], [5.057, 2.26, 6.214], [9.622, 5.495, 6.593], [9.001, 1.873, 10.753], [7.159, 4.351, 11.164], [3.342, 8.028, 7.841], [1.396, 0.926, 5.486], [5.08, 5.308, 6.781], [0.647, 7.68, 11.607], [5.528, 8.894, 15.755], [7.493, 1.018, 7.877], [10.406, 2.386, 14.575], [3.845, 2.651, 12.064], [1.676, 6.366, 6.381], [1.899, 2.827, 10.173], [0.602, 6.884, 14.701], [9.91, 2.786, 9.774], [4.261, 6.503, 5.983], [3.426, 9.552, 9.909], [9.7, 6.436, 15.342], [0.707, 5.04, 6.73], [8.767, 9.387, 11.03], [0.707, 1.94, 7.758], [1.581, 1.408, 12.479], [5.08, 1.998, 7.827], [6.1, 4.174, 12.411], [9.045, 4.739, 22.975], [5.535, 10.19, 20.889], [0.538, 8.017, 19.398], [3.794, 2.152, 24.08], [7.294, 2.153, 24.082], [4.192, 5.291, 18.611], [5.542, 6.101, 24.455], [9.115, 8.932, 19.136], [2.038, 0.251, 20.589], [5.849, 7.427, 20.248], [3.519, 8.117, 19.506], [8.518, 5.923, 16.861], [0.29, 8.875, 22.699], [9.046, 3.297, 24.504], [3.793, 8.874, 22.696], [7.302, 5.037, 18.733], [10.328, 10.449, 18.573], [3.797, 6.153, 22.497], [8.932, 2.205, 20.57], [8.819, 7.42, 20.45], [7.288, 8.873, 22.697], [9.038, 9.987, 22.982], [7.291, 6.155, 22.497], [9.039, 0.853, 24.454], [2.04, 5.507, 20.669], [0.162, 6.265, 20.285], [5.541, 9.991, 22.985], [7.298, 3.624, 22.688], [2.042, 3.294, 24.498], [0.133, 1.066, 20.249], [5.658, 2.265, 20.634], [6.156, 1.185, 17.144], [9.059, 4.868, 20.827], [0.294, 6.155, 22.495], [5.546, 4.741, 22.973], [5.542, 0.856, 24.461], [0.29, 7.398, 24.085], [7.227, 10.096, 18.795], [3.792, 7.399, 24.085], [4.517, 0.302, 18.601], [9.037, 8.543, 24.509], [5.526, 4.953, 20.851], [9.071, 3.6, 18.974], [7.732, 1.159, 16.018], [7.313, 6.1, 20.435], [0.292, 2.151, 24.079], [2.041, 6.099, 24.451], [3.796, 3.623, 22.687], [2.042, 0.852, 24.452], [0.289, 0.904, 22.496], [8.636, 7.857, 17.558], [7.279, 1.046, 20.369], [7.288, 7.398, 24.086], [0.387, 2.648, 19.056], [5.427, 3.639, 19.056], [2.041, 9.986, 22.98], [5.378, 9.005, 19.105], [3.906, 6.298, 20.288], [2.555, 3.336, 15.39], [10.217, 5.367, 18.578], [3.537, 2.813, 19.4], [6.916, 5.799, 15.811], [3.799, 0.904, 22.498], [2.041, 8.542, 24.508], [3.922, 1.152, 20.355], [6.962, 8.815, 14.986], [7.289, 0.904, 22.498], [0.294, 3.624, 22.685], [5.539, 8.546, 24.514], [2.045, 4.738, 22.973], [9.042, 6.101, 24.453], [5.544, 3.299, 24.5], [0.353, 7.208, 13.118], [5.852, 0.53, 12.212], [1.968, 9.231, 18.23], [2.054, 3.786, 17.674], [6.45, 7.616, 13.181], [9.02, 10.192, 20.851], [9.12, 9.616, 15.619], [5.264, 2.927, 17.161], [1.702, 5.704, 14.782], [8.982, 3.892, 16.939], [5.528, 8.23, 17.264], [8.338, 3.06, 14.945], [7.246, 2.323, 18.699], [5.085, 10.447, 15.912], [2.428, 9.628, 14.272], [4.762, 5.823, 16.1]]}, "structure_after_r2SCAN": {"cell_angstrom": [10.5, 10.5, 30.0], "elements": "O O Si O O O O O O Si Si O Si Si Si O O O Si O O O Si O O O Si Si O O Si O O O Si O Si O O Si O O O O O Si O Si O Si Si O O Si Si Si O O O O O Si O O O O Si Si O O O O Hf O O Hf Hf O O Hf O O O Hf O O O O O O O O O Hf O O O Hf Hf O O Hf O Hf O O Hf O Hf O Hf O O O Hf O Hf Hf O O O O O Hf Hf O Hf Hf Hf Hf O O O O O O Hf O O O O Hf O O O Pb Pb Sr Pb O Sr O O O O Pb O O Pb Pb", "tags": "0111101110000010111110111110000101101110001000100110001101101110110101012112212111112221121122221122211112222121211112222211211211111122112222221111111111111111", "positions_angstrom": [[4.499, 5.243, 8.311], [0.178, 10.187, 13.829], [4.424, 4.15, 12.276], [1.24, 8.141, 15.509], [2.324, 7.8, 11.413], [5.368, 9.921, 8.14], [3.818, 4.774, 13.645], [8.8, 0.342, 10.218], [10.504, 6.579, 10.544], [0.792, 3.009, 8.961], [7.914, 2.068, 6.687], [8.447, 5.785, 8.82], [2.76, 0.124, 5.946], [0.438, 2.083, 6.176], [8.902, 6.479, 10.204], [2.792, 8.955, 5.533], [1.601, 3.959, 12.647], [8.333, 8.011, 10.214], [2.264, 4.293, 14.135], [8.282, 5.499, 11.398], [10.425, 9.073, 11.261], [0.823, 3.657, 5.792], [3.792, 8.371, 10.934], [5.957, 0.976, 10.13], [7.828, 9.51, 12.266], [7.7, 2.865, 10.933], [0.125, 1.228, 13.372], [3.788, 9.513, 8.334], [1.086, 4.467, 8.242], [6.609, 2.054, 5.682], [2.963, 7.455, 6.364], [4.688, 7.224, 10.169], [4.731, 3.863, 6.056], [6.266, 4.975, 9.979], [4.806, 5.646, 9.822], [4.02, 1.155, 5.528], [2.158, 2.683, 11.774], [4.416, 7.982, 14.706], [4.683, 8.976, 12.126], [8.201, 5.135, 7.363], [9.337, 1.757, 5.934], [6.716, 5.608, 6.794], [9.568, 1.719, 12.214], [8.079, 3.522, 7.391], [2.84, 0.066, 7.566], [6.01, 0.874, 8.556], [3.899, 4.964, 10.976], [5.057, 2.26, 6.214], [9.622, 5.495, 6.593], [8.998, 1.887, 10.719], [7.139, 4.349, 11.172], [3.342, 8.028, 7.841], [1.396, 0.926, 5.486], [5.08, 5.308, 6.781], [0.705, 7.672, 11.549], [5.334, 9.014, 15.578], [7.493, 1.018, 7.877], [10.142, 2.021, 14.685], [3.793, 2.658, 12.044], [1.676, 6.366, 6.381], [1.87, 2.757, 10.175], [0.598, 6.908, 14.677], [9.88, 2.821, 9.736], [4.261, 6.503, 5.983], [3.434, 9.561, 9.903], [9.646, 6.479, 15.201], [0.707, 5.04, 6.73], [8.831, 9.39, 11.006], [0.707, 1.94, 7.758], [1.572, 1.396, 12.558], [5.08, 1.998, 7.827], [6.048, 4.19, 12.4], [8.67, 4.983, 22.723], [5.162, 10.402, 20.631], [0.192, 8.24, 19.159], [3.418, 2.396, 23.828], [6.918, 2.397, 23.83], [3.808, 5.488, 18.39], [5.167, 6.345, 24.203], [8.757, 9.155, 18.868], [1.667, 0.474, 20.381], [5.47, 7.646, 20.014], [3.164, 8.311, 19.164], [8.334, 6.145, 16.64], [-0.086, 9.119, 22.447], [8.671, 3.541, 24.252], [3.418, 9.119, 22.444], [6.966, 5.274, 18.457], [9.958, 10.683, 18.306], [3.422, 6.397, 22.244], [8.549, 2.416, 20.315], [8.432, 7.64, 20.16], [6.912, 9.118, 22.445], [8.662, 10.231, 22.73], [6.916, 6.399, 22.244], [8.663, 1.097, 24.202], [1.667, 5.746, 20.424], [-0.206, 6.5, 20.039], [5.166, 10.235, 22.733], [6.922, 3.868, 22.436], [1.667, 3.538, 24.246], [-0.226, 1.276, 19.999], [5.277, 2.471, 20.396], [5.748, 1.431, 16.871], [8.682, 5.095, 20.576], [-0.082, 6.399, 22.243], [5.17, 4.985, 22.721], [5.166, 1.1, 24.209], [-0.085, 7.642, 23.833], [6.89, 10.284, 18.545], [3.416, 7.643, 23.833], [4.184, 0.526, 18.339], [8.662, 8.787, 24.257], [5.163, 5.168, 20.594], [8.695, 3.801, 18.749], [7.284, 1.462, 15.701], [6.937, 6.314, 20.18], [-0.084, 2.396, 23.827], [1.666, 6.343, 24.199], [3.42, 3.867, 22.434], [1.666, 1.096, 24.2], [-0.086, 1.148, 22.243], [8.443, 8.108, 17.235], [6.908, 1.25, 20.116], [6.912, 7.643, 23.834], [0.029, 2.887, 18.857], [5.027, 3.835, 18.838], [1.666, 10.23, 22.728], [5.023, 9.213, 18.858], [3.537, 6.528, 20.03], [2.318, 3.201, 15.245], [9.851, 5.597, 18.334], [3.153, 3.009, 19.153], [6.788, 6.081, 15.467], [3.424, 1.148, 22.246], [1.666, 8.786, 24.256], [3.543, 1.347, 20.101], [6.774, 9.063, 14.83], [6.913, 1.149, 22.246], [-0.082, 3.868, 22.432], [5.163, 8.79, 24.262], [1.67, 4.982, 22.721], [8.666, 6.345, 24.201], [5.169, 3.543, 24.248], [0.476, 7.272, 13.092], [5.917, 0.499, 12.221], [1.591, 9.384, 17.862], [1.674, 3.979, 17.422], [6.523, 7.591, 13.187], [8.66, 10.415, 20.601], [8.883, 10.069, 15.464], [4.895, 3.178, 16.912], [1.607, 5.633, 14.798], [8.7, 4.055, 16.716], [5.349, 8.356, 17.082], [8.263, 3.225, 14.696], [6.851, 2.513, 18.446], [4.75, 10.527, 15.701], [2.427, 9.534, 14.081], [4.629, 5.941, 15.921]]}, "run_times": ["melt and quench of 2 cells with the learned potential PET-MAD, 64 runs (160 atoms): 2,044 to 4,398 s each on 4 vCPUs (AMD EPYC, Intel Xeon).", "r²SCAN relaxation, 128 runs (160 atoms): 132 to 1,260 s each on 16 vCPUs (AMD EPYC, Intel Xeon).", "HSE06 single point, 4 runs (160 atoms): 402 to 963 s each on 16 vCPUs (AMD EPYC, Intel Xeon)."]}